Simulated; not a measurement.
{"formula": "Mg3VO4", "space_group": "P2/c", "property": "effective masses", "method": {"name": "r²SCAN+U without spin–orbit coupling or phonons, as the bare bands' conductivity masses, averaged over each edge's carriers at 300 K", "program": "The DFT code and BoltzTraP2 26.3.1"}, "notes": ["A carrier's mass is the harmonic mean over directions.", "The distance to the next band is the least at one k-point, among the states within 0.1 eV of the edge.", "The moments are held in their order, which a real crystal may have lost at 300 K. Another order, even of nearly the same energy, can halve or double a heavy mass.", "These masses can depend strongly on the U, and with the same U two codes differed by a quarter in one of our tests. Real carriers in such a crystal may hop as small polarons, which are left out.", "The remaining notes are on the crystal's structure and ground state.", "In our tests on oxides, the gap in r²SCAN with a U missed measured ones by 0.5 eV on average, and was about as often too wide as too narrow.", "r²SCAN+U can choose the wrong magnetic order, or give one to a crystal that really has none."], "caution": "Some of these results are doubtful; see the notes after them.", "values": {"electron_mass_mₑ": 0.38, "electron_masses_by_direction_mₑ": {"at 30° from a": 0.38, "along b": 0.39, "at 30° from the normal to the ab plane": 0.39}, "electron_density_of_states_mass_mₑ": 0.38, "effective_density_of_conduction_states_at_300_K_per_cm3": 5.8e+18, "distance_to_the_next_conduction_band_of_its_spin_eV": 1.05, "hole_mass_mₑ": 17, "hole_masses_by_direction_mₑ": {"normal to the ab plane": 12, "along a": 21, "along b": 25}, "hole_density_of_states_mass_mₑ": 16, "effective_density_of_valence_states_at_300_K_per_cm3": 1.5e+21, "distance_to_the_next_valence_band_of_its_spin_eV": 0.0}, "structure": {"cell": {"a": 5.203, "b": 5.996, "c": 5.162, "beta": 109.34}, "sites": [["Mg", "2e", 0, 0.1236, 0.25], ["Mg", "2e", 0, 0.626, 0.25], ["Mg", "2f", 0.5, 0.8769, 0.25], ["V", "2f", 0.5, 0.3792, 0.25], ["O", "4g", 0.2398, 0.3691, 0.5001], ["O", "4g", 0.2485, 0.1219, 0.9962]], "relaxed_in": "r²SCAN+U (U = 1 eV on V)", "starting_structure": "a calculated one from the Open Quantum Materials Database"}, "ground_state": {"method": "r²SCAN+U", "program": "dft", "energy_above_hull_meV_per_atom": 4, "magnetic_order": "antiferromagnetic"}, "notes_on_the_results": {"notes": ["The magnetic cell is twice as large as the crystal's primitive cell. That folds the bands, so the next band can be the same one, brought from another wavevector.", "The remaining notes are on the crystal's structure and ground state.", "The lowest calculated mixture of competing phases rests on the fitted energy of V, with which that metal's compounds are usually off by 0.1 eV for each of its atoms, and seldom by over 0.3. Alloys and other metal-rich compounds of V are left out in r²SCAN+U, and one of them might lower the mixture."], "on_the_method": {"known_error": "We have no test on magnets or on bands as narrow as its holes', whose masses depend strongly on the functional and the U, and whose real carriers often hop as small polarons."}}, "run_times": {"this_property": ["r²SCAN+U single point with band energies, 5 runs (32 atoms, 144 k-points, spin-polarised): from 27 s (bands at 110 k-points) to 86 s (bands at 320 k-points) on 16 vCPUs (AMD EPYC), summing to 4.3 min.", "BoltzTraP2, band interpolation and Boltzmann transport (32 atoms, 14 bands, 308 irreducible k-points): 9 s on 4 vCPUs (AMD EPYC).", "Together these used 70 vCPU-minutes."]}}